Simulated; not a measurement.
{"material": "Hg₀.₃₇₅Cd₀.₆₂₅Te/In₀.₈₁₂₅Ga₀.₁₈₇₅Sb on InSb(110)", "family": "junctions between semiconductors of different families", "design": {"substrate": "InSb", "face": "110", "first": "Hg0.375Cd0.625Te", "second": "In0.8125Ga0.1875Sb"}, "junction": "Hg₀.₃₇₅Cd₀.₆₂₅Te/In₀.₈₁₂₅Ga₀.₁₈₇₅Sb on InSb(110)", "substrate": "InSb", "face": "110", "method": "VASP. Each layer is strained to the substrate's lattice and relaxed in r²SCAN+rVV10. Its band edges are HSE06's, plus the shift that spin–orbit coupling gives the valence edge in r²SCAN. A superlattice of the two, relaxed in r²SCAN, lines them up. An alloy's conduction edge is the centre of its lowest unfolded valley. Its valence edge comes from the centre of its cell's three top levels, split again by the standard three-band formula, with its parents' calculated splitting under this strain and the cell's own strength of spin–orbit coupling.", "check_against_measurements": {"summary": "Against 14 measured junctions between families, the barrier for holes missed by 0.38 eV on average and by up to 0.75. Ten have germanium or its tin alloy as one side, six of them from one laboratory, and all ten steps came out too large in size. Only two join a III–V to a II–VI, and both came out about 0.2 eV too small. The other two, with silicon and copper chloride, came out 0.6 eV too small, and silicon-rich layers were left out of these rules after that was seen. Ten were measured on (001), where the offset depends on the interface's make-up, and all were calculated on (110). Barriers for electrons missed by 0.34 on average, their changes were no better than predicting none, and the gaps weren't scored.", "properties": {"barrier for holes": {"bar": "missed, with values 0.38 eV off on average against a bar of 0.34, though its error in a change is 0.17 where predicting no change has 0.49", "least_change_taken_as_resolved": "0.65 eV"}}, "failed": {"barrier for electrons": "an error in a change of 0.34 eV, against a bar of 0.17 and 0.33 for predicting no change"}}, "limits": "The atoms are at rest and the interfaces abrupt. Each layer is taken as coherent and uniform, whether or not it could be grown so. This method's gaps are mostly too small, by up to about 0.3 eV in cubic III–V compounds, 0.5 in cubic II–VI ones and 0.9 in ZnO, so it can close a narrow gap that is really open. Real interfaces between families mix and dope each other, which is left out. Against the centre of the top levels in cells of 256 atoms, in r²SCAN without spin–orbit coupling, an alloy's valence edge was mostly within 0.04 eV, but up to 0.12 too low in alloys of very unlike anions, whose highest, partly localised level lay up to 0.18 above it. The small cell also mixes the valleys, so the conduction edge can lie 0.3 eV above the cell's lowest level, and is then uncertain by about 0.1. A layer has next to no gap, so its conduction edge is in doubt.", "definition": "A barrier is the step in energy that a carrier meets in passing from the first layer into the second, as the mean of the superlattice's two interfaces. For electrons it is the second layer's conduction edge less the first's, and for holes the first layer's valence edge less the second's.", "barriers_eV": {"HSE06": {"electrons": -0.205, "holes": -0.533}, "HSE06 with spin–orbit coupling": {"electrons": -0.205, "holes": -0.471}}, "alignment_as_calculated": "of no ordinary type, since a layer has next to no gap", "first_layer": {"material": "Hg0.375Cd0.625Te", "cell": "one special quasirandom structure of 32 atoms", "unstrained_a_by_Vegards_law_A": 6.532, "mean_strain_in_plane_percent": -0.08, "strain_along_growth_axis_percent": 0.0, "mean_tensile_stress_in_plane_GPa": -0.1, "mean_bond_lengths_A": {"Cd–Te": 2.825, "Hg–Te": 2.831}, "band_gap_eV": {"HSE06": 0.857, "HSE06 with spin–orbit coupling": 0.603}, "HSE06_valleys_above_conduction_edge_eV": {"Γ": [0.0], "L": [1.18, 1.18, 1.17, 1.17], "X": [2.14, 2.14, 2.14], "Δ": [2.15, 2.15, 2.16]}, "splitting_of_top_two_valence_bands_from_its_parents_under_this_strain_eV": 0.005, "small_cells_own_highest_level_above_the_valence_edge_eV": 0.001, "structure_before_relaxing": {"cell_A": [[9.231, 0.0, 0.0], [0.0, 13.054, 0.0], [0.0, 0.0, 9.242]], "symbols": ["Hg", "Te", "Hg", "Te", "Cd", "Te", "Hg", "Te", "Hg", "Te", "Cd", "Te", "Hg", "Te", "Cd", "Te", "Cd", "Te", "Cd", "Te", "Cd", "Te", "Cd", "Te", "Hg", "Te", "Cd", "Te", "Cd", "Te", "Cd", "Te"], "positions_A": [[0.0, 0.0, 1.155], [0.0, 1.632, 3.466], [2.308, 3.264, 3.466], [2.308, 4.895, 1.155], [0.0, 0.0, 5.776], [0.0, 1.632, 8.087], [2.308, 3.264, 8.087], [2.308, 4.895, 5.776], [0.0, 6.527, 1.155], [0.0, 8.159, 3.466], [2.308, 9.79, 3.466], [2.308, 11.422, 1.155], [0.0, 6.527, 5.776], [0.0, 8.159, 8.087], [2.308, 9.79, 8.087], [2.308, 11.422, 5.776], [4.615, 0.0, 1.155], [4.615, 1.632, 3.466], [6.923, 3.264, 3.466], [6.923, 4.895, 1.155], [4.615, 0.0, 5.776], [4.615, 1.632, 8.087], [6.923, 3.264, 8.087], [6.923, 4.895, 5.776], [4.615, 6.527, 1.155], [4.615, 8.159, 3.466], [6.923, 9.79, 3.466], [6.923, 11.422, 1.155], [4.615, 6.527, 5.776], [4.615, 8.159, 8.087], [6.923, 9.79, 8.087], [6.923, 11.422, 5.776]]}, "structure_after_relaxing": {"cell_A": [[9.231, 0.0, 0.0], [0.0, 13.054, 0.0], [0.0, 0.0, 9.238]], "symbols": ["Hg", "Te", "Hg", "Te", "Cd", "Te", "Hg", "Te", "Hg", "Te", "Cd", "Te", "Hg", "Te", "Cd", "Te", "Cd", "Te", "Cd", "Te", "Cd", "Te", "Cd", "Te", "Hg", "Te", "Cd", "Te", "Cd", "Te", "Cd", "Te"], "positions_A": [[-0.001, -0.002, 1.155], [-0.004, 1.631, 3.468], [2.309, 3.263, 3.465], [2.307, 4.895, 1.155], [0.001, -0.001, 5.774], [-0.004, 1.631, 8.08], [2.309, 3.263, 8.082], [2.31, 4.899, 5.774], [-0.001, 6.528, 1.155], [0.0, 8.167, 3.464], [2.308, 9.793, 3.465], [2.312, 11.419, 1.155], [-0.001, 6.53, 5.774], [0.0, 8.167, 8.084], [2.308, 9.793, 8.082], [2.308, 11.423, 5.774], [4.614, -0.0, 1.155], [4.621, 1.627, 3.464], [6.923, 3.264, 3.465], [6.924, 4.888, 1.155], [4.615, -0.001, 5.774], [4.621, 1.627, 8.083], [6.923, 3.264, 8.082], [6.919, 4.892, 5.774], [4.616, 6.526, 1.155], [4.614, 8.162, 3.469], [6.921, 9.79, 3.465], [6.917, 11.416, 1.155], [4.617, 6.528, 5.774], [4.614, 8.162, 8.078], [6.921, 9.79, 8.082], [6.924, 11.422, 5.774]]}}, "second_layer": {"material": "In0.8125Ga0.1875Sb", "cell": "one special quasirandom structure of 32 atoms", "unstrained_a_by_Vegards_law_A": 6.449, "mean_strain_in_plane_percent": 1.21, "strain_along_growth_axis_percent": -0.79, "mean_tensile_stress_in_plane_GPa": 1.1, "mean_bond_lengths_A": {"Ga–Sb": 2.695, "In–Sb": 2.835}, "band_gap_eV": {"HSE06": 0.119, "HSE06 with spin–orbit coupling": -0.073}, "HSE06_valleys_above_conduction_edge_eV": {"Γ": [0.0], "L": [0.67, 0.67, 0.84, 0.84], "Δ": [1.44, 1.45, 1.44], "X": [1.53, 1.53, 1.46]}, "splitting_of_top_two_valence_bands_from_its_parents_under_this_strain_eV": 0.097, "small_cells_own_highest_level_above_the_valence_edge_eV": -0.0, "structure_before_relaxing": {"cell_A": [[9.231, 0.0, 0.0], [0.0, 13.054, 0.0], [0.0, 0.0, 9.055]], "symbols": ["In", "Sb", "In", "Sb", "In", "Sb", "In", "Sb", "In", "Sb", "In", "Sb", "In", "Sb", "In", "Sb", "In", "Sb", "In", "Sb", "Ga", "Sb", "Ga", "Sb", "In", "Sb", "In", "Sb", "Ga", "Sb", "In", "Sb"], "positions_A": [[0.0, 0.0, 1.132], [0.0, 1.632, 3.396], [2.308, 3.264, 3.396], [2.308, 4.895, 1.132], [0.0, 0.0, 5.659], [0.0, 1.632, 7.923], [2.308, 3.264, 7.923], [2.308, 4.895, 5.659], [0.0, 6.527, 1.132], [0.0, 8.159, 3.396], [2.308, 9.79, 3.396], [2.308, 11.422, 1.132], [0.0, 6.527, 5.659], [0.0, 8.159, 7.923], [2.308, 9.79, 7.923], [2.308, 11.422, 5.659], [4.615, 0.0, 1.132], [4.615, 1.632, 3.396], [6.923, 3.264, 3.396], [6.923, 4.895, 1.132], [4.615, 0.0, 5.659], [4.615, 1.632, 7.923], [6.923, 3.264, 7.923], [6.923, 4.895, 5.659], [4.615, 6.527, 1.132], [4.615, 8.159, 3.396], [6.923, 9.79, 3.396], [6.923, 11.422, 1.132], [4.615, 6.527, 5.659], [4.615, 8.159, 7.923], [6.923, 9.79, 7.923], [6.923, 11.422, 5.659]]}, "structure_after_relaxing": {"cell_A": [[9.231, 0.0, 0.0], [0.0, 13.054, 0.0], [0.0, 0.0, 9.048]], "symbols": ["In", "Sb", "In", "Sb", "In", "Sb", "In", "Sb", "In", "Sb", "In", "Sb", "In", "Sb", "In", "Sb", "In", "Sb", "In", "Sb", "Ga", "Sb", "Ga", "Sb", "In", "Sb", "In", "Sb", "Ga", "Sb", "In", "Sb"], "positions_A": [[-0.017, 0.019, 1.105], [0.003, 1.668, 3.401], [2.347, 3.253, 3.432], [2.314, 4.878, 1.132], [-0.015, 0.017, 5.673], [-0.1, 1.753, 7.898], [2.337, 3.25, 7.88], [2.402, 4.988, 5.658], [-0.023, 6.491, 1.113], [-0.007, 8.169, 3.404], [2.348, 9.781, 3.434], [2.318, 11.432, 1.122], [-0.018, 6.492, 5.67], [0.001, 8.196, 7.904], [2.346, 9.785, 7.881], [2.406, 11.544, 5.67], [4.632, 0.01, 1.112], [4.618, 1.558, 3.485], [6.889, 3.252, 3.424], [6.907, 4.794, 1.037], [4.634, 0.024, 5.676], [4.704, 1.642, 7.829], [6.882, 3.26, 7.876], [6.829, 4.905, 5.74], [4.632, 6.484, 1.118], [4.631, 8.057, 3.488], [6.889, 9.774, 3.433], [6.914, 11.405, 1.132], [4.632, 6.493, 5.675], [4.617, 8.084, 7.827], [6.887, 9.78, 7.879], [6.828, 11.518, 5.655]]}}, "superlattice_before_relaxing": {"cell_A": [[9.231, 0.0, 0.0], [0.0, 13.054, 0.0], [0.0, 0.0, 36.571]], "symbols": ["Hg", "Te", "Hg", "Te", "Cd", "Te", "Hg", "Te", "Hg", "Te", "Cd", "Te", "Hg", "Te", "Cd", "Te", "Cd", "Te", "Cd", "Te", "Cd", "Te", "Cd", "Te", "Hg", "Te", "Cd", "Te", "Cd", "Te", "Cd", "Te", "Hg", "Te", "Hg", "Te", "Cd", "Te", "Hg", "Te", "Hg", "Te", "Cd", "Te", "Hg", "Te", "Cd", "Te", "Cd", "Te", "Cd", "Te", "Cd", "Te", "Cd", "Te", "Hg", "Te", "Cd", "Te", "Cd", "Te", "Cd", "Te", "In", "Sb", "In", "Sb", "In", "Sb", "In", "Sb", "In", "Sb", "In", "Sb", "In", "Sb", "In", "Sb", "In", "Sb", "In", "Sb", "Ga", "Sb", "Ga", "Sb", "In", "Sb", "In", "Sb", "Ga", "Sb", "In", "Sb", "In", "Sb", "In", "Sb", "In", "Sb", "In", "Sb", "In", "Sb", "In", "Sb", "In", "Sb", "In", "Sb", "In", "Sb", "In", "Sb", "Ga", "Sb", "Ga", "Sb", "In", "Sb", "In", "Sb", "Ga", "Sb", "In", "Sb"], "positions_A": [[9.229, 13.052, 1.155], [9.227, 1.631, 3.468], [2.309, 3.263, 3.465], [2.307, 4.895, 1.155], [0.001, 13.053, 5.774], [9.227, 1.631, 8.08], [2.309, 3.263, 8.082], [2.31, 4.899, 5.774], [9.23, 6.528, 1.155], [0.0, 8.167, 3.464], [2.308, 9.793, 3.465], [2.312, 11.419, 1.155], [9.23, 6.53, 5.774], [0.0, 8.167, 8.084], [2.308, 9.793, 8.082], [2.308, 11.423, 5.774], [4.614, 13.054, 1.155], [4.621, 1.627, 3.464], [6.923, 3.264, 3.465], [6.924, 4.888, 1.155], [4.615, 13.053, 5.774], [4.621, 1.627, 8.083], [6.923, 3.264, 8.082], [6.919, 4.892, 5.774], [4.616, 6.526, 1.155], [4.614, 8.162, 3.469], [6.921, 9.79, 3.465], [6.917, 11.416, 1.155], [4.617, 6.528, 5.774], [4.614, 8.162, 8.078], [6.921, 9.79, 8.082], [6.924, 11.422, 5.774], [9.229, 13.052, 10.392], [9.227, 1.631, 12.705], [2.309, 3.263, 12.702], [2.307, 4.895, 10.392], [0.001, 13.053, 15.011], [9.227, 1.631, 17.317], [2.309, 3.263, 17.32], [2.31, 4.899, 15.011], [9.23, 6.528, 10.392], [0.0, 8.167, 12.701], [2.308, 9.793, 12.703], [2.312, 11.419, 10.392], [9.23, 6.53, 15.011], [0.0, 8.167, 17.321], [2.308, 9.793, 17.32], [2.308, 11.423, 15.011], [4.614, 13.054, 10.392], [4.621, 1.627, 12.702], [6.923, 3.264, 12.703], [6.924, 4.888, 10.392], [4.615, 13.053, 15.011], [4.621, 1.627, 17.321], [6.923, 3.264, 17.32], [6.919, 4.892, 15.011], [4.616, 6.526, 10.392], [4.614, 8.162, 12.706], [6.921, 9.79, 12.703], [6.917, 11.416, 10.392], [4.617, 6.528, 15.011], [4.614, 8.162, 17.316], [6.921, 9.79, 17.32], [6.924, 11.422, 15.011], [9.214, 0.019, 19.581], [0.003, 1.668, 21.876], [2.347, 3.253, 21.908], [2.314, 4.878, 19.607], [9.216, 0.017, 24.148], [9.131, 1.753, 26.373], [2.337, 3.25, 26.356], [2.402, 4.988, 24.133], [9.208, 6.491, 19.589], [9.223, 8.169, 21.88], [2.348, 9.781, 21.909], [2.318, 11.432, 19.598], [9.213, 6.492, 24.146], [0.001, 8.196, 26.379], [2.346, 9.785, 26.357], [2.406, 11.544, 24.146], [4.632, 0.01, 19.588], [4.618, 1.558, 21.96], [6.889, 3.252, 21.9], [6.907, 4.794, 19.512], [4.634, 0.024, 24.151], [4.704, 1.642, 26.304], [6.882, 3.26, 26.351], [6.829, 4.905, 24.215], [4.632, 6.484, 19.593], [4.631, 8.057, 21.964], [6.889, 9.774, 21.908], [6.914, 11.405, 19.607], [4.632, 6.493, 24.151], [4.617, 8.084, 26.303], [6.887, 9.78, 26.354], [6.828, 11.518, 24.131], [9.214, 0.019, 28.629], [0.003, 1.668, 30.924], [2.347, 3.253, 30.956], [2.314, 4.878, 28.655], [9.216, 0.017, 33.196], [9.131, 1.753, 35.421], [2.337, 3.25, 35.404], [2.402, 4.988, 33.181], [9.208, 6.491, 28.636], [9.223, 8.169, 30.927], [2.348, 9.781, 30.957], [2.318, 11.432, 28.645], [9.213, 6.492, 33.194], [0.001, 8.196, 35.427], [2.346, 9.785, 35.404], [2.406, 11.544, 33.193], [4.632, 0.01, 28.636], [4.618, 1.558, 31.008], [6.889, 3.252, 30.948], [6.907, 4.794, 28.56], [4.634, 0.024, 33.199], [4.704, 1.642, 35.352], [6.882, 3.26, 35.399], [6.829, 4.905, 33.263], [4.632, 6.484, 28.641], [4.631, 8.057, 31.011], [6.889, 9.774, 30.956], [6.914, 11.405, 28.655], [4.632, 6.493, 33.199], [4.617, 8.084, 35.351], [6.887, 9.78, 35.402], [6.828, 11.518, 33.178]]}, "superlattice_after_relaxing": {"cell_A": [[9.231, 0.0, 0.0], [0.0, 13.054, 0.0], [0.0, 0.0, 36.571]], "symbols": ["Hg", "Te", "Hg", "Te", "Cd", "Te", "Hg", "Te", "Hg", "Te", "Cd", "Te", "Hg", "Te", "Cd", "Te", "Cd", "Te", "Cd", "Te", "Cd", "Te", "Cd", "Te", "Hg", "Te", "Cd", "Te", "Cd", "Te", "Cd", "Te", "Hg", "Te", "Hg", "Te", "Cd", "Te", "Hg", "Te", "Hg", "Te", "Cd", "Te", "Hg", "Te", "Cd", "Te", "Cd", "Te", "Cd", "Te", "Cd", "Te", "Cd", "Te", "Hg", "Te", "Cd", "Te", "Cd", "Te", "Cd", "Te", "In", "Sb", "In", "Sb", "In", "Sb", "In", "Sb", "In", "Sb", "In", "Sb", "In", "Sb", "In", "Sb", "In", "Sb", "In", "Sb", "Ga", "Sb", "Ga", "Sb", "In", "Sb", "In", "Sb", "Ga", "Sb", "In", "Sb", "In", "Sb", "In", "Sb", "In", "Sb", "In", "Sb", "In", "Sb", "In", "Sb", "In", "Sb", "In", "Sb", "In", "Sb", "In", "Sb", "Ga", "Sb", "Ga", "Sb", "In", "Sb", "In", "Sb", "Ga", "Sb", "In", "Sb"], "positions_A": [[9.195, 13.191, 0.947], [9.22, 1.5, 3.472], [2.29, 3.133, 3.484], [2.305, 4.842, 1.205], [0.005, 12.926, 5.776], [9.229, 1.525, 8.064], [2.314, 3.157, 8.062], [2.314, 4.802, 5.764], [9.199, 6.527, 0.962], [-0.005, 8.016, 3.422], [2.297, 9.658, 3.425], [2.286, 11.429, 1.176], [9.232, 6.435, 5.765], [0.003, 8.065, 8.075], [2.316, 9.686, 8.056], [2.312, 11.297, 5.734], [4.634, 13.064, 1.06], [4.622, 1.522, 3.455], [6.934, 3.148, 3.408], [6.906, 4.743, 1.039], [4.614, 12.94, 5.76], [4.627, 1.517, 8.066], [6.926, 3.167, 8.029], [6.921, 4.789, 5.711], [4.631, 6.529, 0.966], [4.614, 8.031, 3.41], [6.927, 9.646, 3.47], [6.929, 11.378, 1.204], [4.623, 6.432, 5.74], [4.618, 8.049, 8.058], [6.92, 9.684, 8.067], [6.922, 11.305, 5.755], [9.23, 12.953, 10.381], [9.231, 1.522, 12.7], [2.316, 3.153, 12.672], [2.312, 4.787, 10.373], [0.012, 12.93, 14.995], [9.254, 1.553, 17.295], [2.303, 3.323, 17.467], [2.321, 4.761, 14.998], [9.235, 6.424, 10.38], [0.004, 8.06, 12.695], [2.318, 9.683, 12.665], [2.316, 11.315, 10.365], [9.245, 6.38, 14.972], [0.003, 8.074, 17.287], [2.305, 9.756, 17.359], [2.317, 11.301, 14.986], [4.615, 12.957, 10.384], [4.628, 1.514, 12.706], [6.926, 3.159, 12.665], [6.929, 4.777, 10.355], [4.616, 12.942, 15.021], [4.604, 1.572, 17.321], [6.939, 3.213, 17.374], [6.922, 4.762, 14.996], [4.622, 6.419, 10.377], [4.62, 8.046, 12.706], [6.922, 9.682, 12.669], [6.916, 11.313, 10.371], [4.62, 6.396, 15.001], [4.621, 8.087, 17.306], [6.934, 9.758, 17.342], [6.926, 11.311, 14.98], [9.239, -0.011, 19.693], [-0.001, 1.779, 21.875], [2.354, 3.348, 21.93], [2.314, 4.976, 19.638], [9.21, 0.127, 24.151], [9.123, 1.854, 26.385], [2.329, 3.348, 26.387], [2.399, 5.081, 24.161], [9.21, 6.56, 19.711], [9.227, 8.313, 21.925], [2.357, 9.906, 21.955], [2.316, 11.426, 19.586], [9.208, 6.587, 24.156], [-0.001, 8.295, 26.389], [2.342, 9.886, 26.383], [2.405, 11.662, 24.187], [4.617, -0.019, 19.698], [4.626, 1.656, 21.978], [6.885, 3.371, 21.948], [6.926, 4.915, 19.594], [4.635, 0.136, 24.176], [4.7, 1.749, 26.33], [6.876, 3.363, 26.397], [6.826, 5.001, 24.268], [4.646, 6.545, 19.714], [4.628, 8.183, 22.02], [6.882, 9.906, 21.91], [6.924, 11.439, 19.559], [4.629, 6.589, 24.179], [4.612, 8.187, 26.323], [6.886, 9.879, 26.372], [6.825, 11.624, 24.154], [9.207, 0.115, 28.631], [0.0, 1.764, 30.925], [2.34, 3.356, 30.99], [2.308, 4.979, 28.685], [9.215, 0.115, 33.197], [9.132, 1.862, 35.395], [2.367, 3.297, 35.398], [2.398, 5.094, 33.221], [9.205, 6.594, 28.646], [9.22, 8.269, 30.936], [2.341, 9.883, 30.985], [2.311, 11.531, 28.673], [9.209, 6.601, 33.206], [-0.006, 8.294, 35.438], [2.345, 9.852, 35.388], [2.408, 11.653, 33.216], [4.628, 0.102, 28.645], [4.613, 1.662, 31.005], [6.888, 3.35, 30.974], [6.905, 4.9, 28.596], [4.627, 0.151, 33.202], [4.707, 1.679, 35.386], [6.854, 3.3, 35.347], [6.824, 5.015, 33.278], [4.627, 6.583, 28.651], [4.624, 8.162, 31.01], [6.887, 9.875, 30.988], [6.91, 11.5, 28.679], [4.625, 6.601, 33.189], [4.612, 8.162, 35.342], [6.876, 9.848, 35.388], [6.817, 11.632, 33.204]]}, "run_times": ["r²SCAN+rVV10 relaxation of a strained layer in VASP, 2 runs (32 atoms): 1,674 to 1,724 s each on 16 vCPUs (AMD EPYC).", "r²SCAN and HSE06 levels of a strained layer in VASP, 2 runs (32 atoms): 2,848 to 3,642 s each on 16 vCPUs (AMD EPYC, Intel Xeon).", "r²SCAN levels of a strained layer, without and with spin–orbit coupling, in VASP, 2 runs (32 atoms): 1,567 to 1,599 s each on 16 vCPUs (AMD EPYC).", "r²SCAN relaxation of the superlattice in VASP (128 atoms): 4,741 s on 60 vCPUs (AMD EPYC)."]}